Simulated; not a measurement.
{"step": "Al(C2H5)2* → Al(C2H5)* + C2H5*", "face": "D0₂₃-ZrAl₃(110)", "about": "Part of a network of reactions for the thermal atomic layer deposition of ZrAl3 on itself. The slab was cut from the crystal at rev-vdW-DF2's lattice (a = 4.007, c = 17.296 Å), and is 8.6 Å thick, with its lowest 57% of atoms held and Al outermost. In rev-vdW-DF2 it had the lowest surface energy of 26 endings of 5 low-index faces that aren't polar, each in its smallest cell, at chemical potentials midway between those of the film's equilibria with its two neighbouring solids. In rev-vdW-DF2's tests of this slab with Cl, CO and an adatom, a finer k-mesh than the energies' moved an energy of adsorption by up to 0.03 eV (1.9%), a wider cell (where the site was the same) by 0.01 eV (0.7%), and more held layers by 0.05 eV (3.6%), where the percentages are of those energies' mean size. The film is taken to be this form of the crystal, though it may grow in another, or be amorphous.", "method": "Plane-wave PAW DFT in our DFT code. rev-vdW-DF2 made the structures and vibrations, from starts that learned potentials proposed, and r²SCAN+rVV10, optB88-vdW and RPBE are single points on those structures. optB88-vdW is close kin to rev-vdW-DF2, so their agreement shows little, and RPBE has no dispersion, so it binds large fragments too weakly. A star marks what is adsorbed. Each fragment is alone in its cell on a clean face, where a film that grows is crowded and rough. Energies are electronic, with no zero-point energy unless they say so. The slab is Al66Zr18, with its lowest 48 atoms held, in a cell of 1.47 nm² by 27.5 Å, with a dipole correction. Its k-mesh is 2×2 shifted for structures and 3×3 shifted for energies, which are extrapolated from a Gaussian smearing of 0.2 eV. Each energy had a search for lower electronic states. rev-vdW-DF2's also tested for a magnet, and the other methods have spin only where it found one. Wavenumbers are with the slab held still, so by the reduced mass the stretch of a bond to one of its atoms is too low, by up to about half where that atom is much the lighter. Reactants and products are each at their lowest found, and apart, from runs that aren't among those timed here. Atoms count as bonded within 1.22 times the sum of their covalent radii plus 0.1 Å, and hollows of different stacking aren't told apart.", "search": "The learned potential PET-MAD began 18 scans and 40 guesses with the bonds half made, and refined the lowest, which it also tried at 24 other places. Another learned potential climbed from 32 copies of the lowest tops. DFT tried 3 of the lowest paths, and a lower one may exist. Moves between sites and conformers are taken to be faster than the step. One calculator jumped between all these structures, which is the likely cause of any warning on its trajectory's energy.", "known_errors": ["Against 15 barriers of small molecules on Ru, Rh, Ir and NiAl, derived from measurements (three are those of functionals that match molecular beams, one of them RPBE), the mean absolute error was 0.41 eV (46% of the mean size) in rev-vdW-DF2, 0.50 (55%) in r²SCAN+rVV10, 0.35 (39%) in optB88-vdW and 0.16 (18%) in RPBE. On average rev-vdW-DF2 put the 7 from the gas 0.56 eV (77%) too low, the 5 splittings on the surface 0.29 eV (31%) too low and the 3 recombinations 0.28 eV (22%) too high. In rev-vdW-DF2, 29 differences between them of over 0.2 eV (0.87 on average) were 58% off, and 86% had the right sign. So rev-vdW-DF2 missed our pass mark (0.2 eV and 25%, with differences under 50% off and 85% right in sign). RPBE met it. Trends between faces are barely tested. No measured case had a halogen, a precursor or a large ligand, or was on Mo or a silicide.", "In all 26 whole reactions that were checked against tabulated enthalpies (of metal halides, carbonyls and RuO₄), all four methods put the way from the gaseous precursor to the film too far uphill, by a mean 1.6 to 1.9 eV a molecule (47% to 57% of the mean size). Their spread doesn't show this error, and how it's shared among the steps is unknown.", "A random 162 steps were searched again on PET-MAD alone, about three times as hard and from another seed. In rev-vdW-DF2 its top was over 0.1 eV lower (about 14% of a typical barrier) in 24, and that much higher in 11. Only 10 of the lower ones were converged saddles that lead to the products, and those were at most 0.5 eV lower.", "As a test of the program alone, VASP made r²SCAN+rVV10 single points on the same structures for 1099 steps of smaller fragments without spin. Its barriers differed from our DFT code's by a mean 0.004 eV (0.6% of their mean size), and by at most 0.03."], "outcome": "On the lowest proposed path DFT found no saddle, and its start relaxed straight to the products. The top is no stationary point: DFT relaxed it with its reacting coordinates held where PET-MAD's path was highest, and with springs on any other bond within the adsorbate that was about to part.", "rates": {"about": "By transition-state theory, at kT/h over the highest in free energy of the top and the two sides, with no tunnelling, diffusion or count of equivalent paths. Where two fragments meet, a constant is per site, and is to be multiplied by both coverages. The adsorbate's atoms vibrate harmonically on a rigid slab, with imaginary modes and those under 50 cm⁻¹ raised to that, which understates the entropy of what is loosely bound.", "°C": [200, 300, 400], "backward": {"rev-vdW-DF2_zero_point_change_to_the_top_eV": -0.01, "rev-vdW-DF2_prefactor_over_the_top_at_300_°C_per_s": "1.0e+12", "log10_rate_constant_per_s": {"rev-vdW-DF2": [11.0, 11.2, 11.3], "r²SCAN+rVV10": [10.9, 11.1, 11.2], "optB88-vdW": [10.9, 11.1, 11.3], "RPBE": [8.9, 9.5, 9.8], "range": [2.1, 1.7, 1.5], "range_without_RPBE": [0.1, 0.1, 0.1]}}}, "in_rev-vdW-DF2": {"apart": {"Al(C2H5)*": "Al to 5 Al", "C2H5*": "C to 1 Al"}, "along_the_path": {"top": {"eV_against_the_top_on_the_structures_mesh": 0.0, "parting_Al1–C2_Å": 2.45, "bonded": "Al to 3 Al and 1 Zr; C to 1 Al"}, "after": {"eV_against_the_top_on_the_structures_mesh": -0.15, "parting_Al1–C2_Å": 3.46, "bonded": "Al to 3 Al and 1 Zr; C to 1 Al"}}, "at_the_top": {"bonds_to_the_slab_Å": {"Al1–Al(s)": [2.68, 2.87, 3.14], "Al1–Zr(s)": [2.76], "C2–Al(s)": [2.11]}, "own_bonds_Å": {"Al1–C2": 2.45, "C2–C5": 1.54, "Al1–C9": 1.99, "C9–C12": 1.54}, "bader_charge_e": -0.64, "bader_charges_e": {"Al1": 0.88, "C2": -0.77, "C5": 0.02, "C9": -0.66, "C12": 0.03}, "work_function_eV": {"clean": 4.21, "with_it": 3.95}, "d_band_centre_of_the_bonded_atoms_when_clean_eV": 1.24, "largest_move_of_a_slab_atom_Å": 0.19, "wavenumbers_cm-1": "36i 39 49 66 84 109 127 138 167 205 217 248 284 386 508 567 609 861 899 929 932 976 977 1149 1164 1183 1211 1361 1366 1388 1395 1419 1434 1440 1450 2888 2900 2902 2906 2909 2951 2953 2967 2976 2979", "structure_Å": "Al1 0.00 0.00 1.28; C2 -0.28 2.22 2.27; H3 -0.82 3.18 2.41; H4 -0.93 1.52 2.83; C5 1.11 2.34 2.91; H6 1.76 1.48 2.70; H7 1.05 2.44 4.01; H8 1.65 3.22 2.53; C9 0.21 -0.98 3.00; H10 -0.06 -0.33 3.84; H11 -0.56 -1.77 2.97; C12 1.59 -1.61 3.24; H13 2.38 -0.85 3.32; H14 1.89 -2.29 2.42; H15 1.61 -2.20 4.17; Zr(s) 0.01 -0.11 -1.48; Al(s) -0.52 2.38 0.18; Al(s) -2.54 0.35 0.00; Al(s) 2.63 -0.65 -0.31"}}, "notes": ["Al(C2H5)2* has no energy, as it relaxed to Al(C2H5)* + C2H5*."], "run_times": ["a search for a fragment's poses with the learned potential PET-MAD (99 atoms): 1,003 s on 16 vCPUs (AMD EPYC).", "a search for a step's saddles with the learned potential PET-MAD (99 atoms): 1,055 s on 16 vCPUs (AMD EPYC).", "rev-vdW-DF2 search for a saddle and its ends in our DFT code, with the learned potential PET-MAD choosing the steps, 2 runs (99 atoms): 152 to 1,291 s each on 16 vCPUs (AMD EPYC, Intel Xeon).", "rev-vdW-DF2 relaxation of a slab in our DFT code (84 atoms): 34 s on 16 vCPUs (Intel Xeon).", "rev-vdW-DF2 single point on a slab in our DFT code, with a search for lower electronic states, 3 runs (84 to 99 atoms): 20 to 359 s each on 16 vCPUs (AMD EPYC).", "r²SCAN+rVV10 single point on a slab in our DFT code, with a search for lower electronic states, 2 runs (84 to 99 atoms): 112 to 268 s each on 16 vCPUs (AMD EPYC, Intel Xeon).", "optB88-vdW single point on a slab in our DFT code, with a search for lower electronic states, 2 runs (84 to 99 atoms): 54 to 71 s each on 16 vCPUs (AMD EPYC).", "RPBE single point on a slab in our DFT code, with a search for lower electronic states, 2 runs (84 to 99 atoms): 30 to 64 s each on 16 vCPUs (AMD EPYC, Intel Xeon).", "searches for saddles and their ends with a learned potential, and not DFT (99 atoms): 13 s on one shared H100.", "rev-vdW-DF2 force constants of an adsorbate by finite differences in our DFT code, 3 runs (99 atoms): 392 to 615 s each on 16 vCPUs (AMD EPYC, Intel Xeon)."]}